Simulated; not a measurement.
{"formula": "Ba2Pd4SbAs3", "space_group": "P-4m2", "property": "plasma frequency and Fermi velocity", "method": {"name": "r²SCAN", "program": "The DFT code and BoltzTraP2 26.3.1", "known_error": "In our tests on 28 metals, its plasma frequencies missed the measured ones by 13% in the median and were mostly too high, most of all in the magnets Fe and FeSn, at 1.7 and 2.6 times the measured."}, "notes": ["BoltzTraP2 interpolated the bands from 3969 irreducible k-points. The sums over the Fermi surface are at 300 K, without spin–orbit coupling. The plasma frequency is Drude's, unscreened. All electrons are taken to have one mean free path λ, which isn't calculated. Correlations that make electrons heavier are left out."], "structure": {"cell": {"a": 4.585, "c": 10.451}, "sites": [["Ba", "2g", 0, 0.5, 0.2411], ["Pd", "1a", 0, 0, 0], ["Pd", "1b", 0.5, 0.5, 0], ["Pd", "2g", 0, 0.5, 0.6294], ["Sb", "1c", 0.5, 0.5, 0.5], ["As", "1d", 0, 0, 0.5], ["As", "2g", 0, 0.5, 0.8793]], "relaxed_in": "r²SCAN", "starting_structure": "a calculated one from the Alexandria database"}, "values": {"plasma_frequency_eV": 3.74, "rms_fermi_velocity_1e5_m_per_s": 4.63, "resistivity_times_mean_free_path_1e-16_ohm_m2": 18.5, "lowest_plasma_frequency_eV": 1.54, "highest_plasma_frequency_eV": 4.45, "resistivity_times_mean_free_path_along_best_axis_1e-16_ohm_m2": 13.3, "resistivity_times_mean_free_path_along_worst_axis_1e-16_ohm_m2": 86.6}, "ground_state": {"method": "r²SCAN", "program": "dft", "energy_above_hull_meV_per_atom": 40, "magnetic_order": "none"}, "notes_on_the_results": {"notes": ["The plasma frequency is 4.45 eV in the ab plane and 1.54 along c, with a root mean square of 3.74. On their own k-mesh, these sums have 0.55 states per eV and atom at the Fermi level.", "The resistivity times λ is 13.3 × 10⁻¹⁶ Ω m² in the ab plane and 86.6 along c, with a harmonic mean of 18.5."]}, "run_times": {"this_property": ["r²SCAN single point with band energies (10 atoms, 196 k-points, bands at 42 k-points): 43 s on 4 vCPUs (Intel Xeon).", "r²SCAN single point with band energies, 13 runs (10 atoms, 196 k-points): from 9 s (bands at 105 k-points) to 53 s (bands at 320 k-points) on 16 vCPUs, summing to 6.3 min.", "BoltzTraP2, band interpolation and Boltzmann transport, 5 runs (10 atoms, 5 bands): from 4 s (42 irreducible k-points) to 18 s (1,507 irreducible k-points) on 4 vCPUs (AMD EPYC), summing to 36 s.", "BoltzTraP2, band interpolation and Boltzmann transport (10 atoms, 5 bands, 3,969 irreducible k-points): 68 s on 32 vCPUs (Intel Xeon).", "Together these used 2.4 vCPU-hours."]}}